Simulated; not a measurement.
{"formula": "PbPaCl6", "space_group": "P-31c", "property": "band gap", "method": {"name": "HSE06, without phonons or spin–orbit coupling", "program": "dft", "known_error": "We have no test on such magnets, and in our tests on four magnetic dioxides of actinides HSE06 missed the measured gap by 0.3 eV on average."}, "notes": ["Spin–orbit coupling, which is left out, may narrow this gap.", "In our tests on 186 insulators with lead, it took 0.3 eV off the gap in the median, and up to 1.4.", "HSE06's band edges were sought on its k-mesh, at points where the ground state's bands lie at or near their edges, and where its own levels pointed to a narrower gap. So a place that symmetry doesn't fix is usually taken from those bands, and is only rough.", "HSE06 with spin–orbit coupling isn't set up here for magnets.", "Coordinates of k are in the reciprocal axes of the conventional cell.", "The remaining notes are on the crystal's structure and ground state.", "Few compounds of Pa have been made, so a missing competing phase is likelier than usual.", "A partly filled 5f shell has several states in r²SCAN, and a calculation can end in one that is up to 0.1 eV per atom above the lowest, with another gap and another ranking of the magnetic orders.", "r²SCAN puts the filled 5f levels of protactinium too high and the empty ones too low, so the real gap may be much wider than r²SCAN's, as it was by 1.5 to 2 eV in our tests of three dioxides.", "The ground state's two gaps alone don't show whether spin–orbit coupling has inverted the bands.", "r²SCAN+rVV10 can choose the wrong magnetic order, or give one to a crystal that really has none."], "caution": "The crystal's structure or ground state is in some doubt; see the notes after the results.", "values": {"band_gap_eV": 3.15, "gap_type": "direct", "valence_top_at": "near k = (0.33, 0.33, 0.4)", "conduction_bottom_at": "near k = (0.33, 0.33, 0.4)", "least_direct_gap_eV": 3.15, "band_gap_with_spin_orbit_eV": null}, "structure": {"cell": {"a": 6.653, "c": 12.608}, "sites": [["Pb", "2c", "1/3", "2/3", 0.25], ["Pa", "2b", 0, 0, 0], ["Cl", "12i", 0.0272, 0.339, 0.6209]], "relaxed_in": "r²SCAN+rVV10", "starting_structure": "a calculated one from the Alexandria database"}, "ground_state": {"method": "r²SCAN+rVV10", "program": "dft", "energy_above_hull_meV_per_atom": 40, "band_gap_eV": 1.17, "band_gap_with_spin_orbit_eV": 0.81, "magnetic_order": "ferromagnetic", "kind_of_order_is_decided_in_this_method": false}, "notes_on_the_results": {"notes": ["Both edges belong to the majority spin.", "The valence bands are as high at M, to within 0.01 eV.", "The remaining notes are on the crystal's structure and ground state.", "The ground state's moments on protactinium are the spins alone, without the orbital moments that spin–orbit coupling brings. The real moments on protactinium, and their order, may be quite different, or they may vanish.", "The magnetic order is undecided, since the lowest states are too close to rank with confidence.", "The gap depends on the order: in r²SCAN+rVV10 and on the same k-points, another state, with opposed spins and no net moment, has a gap that is 0.09 eV wider."]}, "run_times": {"this_property": ["HSE06 single point with band energies (16 atoms, 32 k-points, bands at 4 k-points, spin-polarised): 8.2 min on 16 vCPUs (Intel Xeon).", "HSE06 single point with band energies (16 atoms, 32 k-points, bands at 4 k-points, spin-polarised): 3.9 min on 32 vCPUs (Intel Xeon).", "PBEsol+U single point, 2 runs (16 atoms, 12 k-points, spin-polarised): 25 to 35 s each on 4 vCPUs (Intel Xeon).", "PBEsol+U search for the lowest filling of the orbitals (16 atoms, 12 k-points, spin-polarised, light settings): 42 s on 4 vCPUs (Intel Xeon).", "Together these used 4.4 vCPU-hours."]}}